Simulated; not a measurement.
{"material": "LaSi on ZnO(0001)", "family": "contacts to zinc oxide and gallium oxide", "design": {"semiconductor": "ZnO", "face": "(0001)", "contact": "LaSi"}, "name": "LaSi on ZnO(0001)", "semiconductor": "ZnO", "semiconductor_face": "(0001)", "contact": "LaSi", "contact_structure": "FeB type", "contact_space_group": "Pnma", "spin": "none, so any magnetic order is left out", "terminating_element": null, "segregated_element": null, "method": "Periodic cells of alternating semiconductor and contact, each with two interfaces and its own orientation of the contact, which takes the strain. The learned potential PET-MAD chose each cell's endings and arrangement. Our DFT code then relaxed all but the semiconductor's middle in r²SCAN (PAW, 480 eV). A barrier joins r²SCAN's Fermi level to the bulk's HSE06 band edges through the electrostatic potential in that middle, with spin–orbit coupling in the valence edge. It is the named face's, and the interface energy is the mean of that face's and the opposite one's. The interface energy is against the bulk semiconductor and the strained contact, whose strain energy is the learned potential's, at the chemical potentials given, which are in the middle of any range that is left free, and against the pure element for any added atoms. That with no reservoir has each cell at the potentials that favour it least, of those that the two crystals allow. A relaxation has settled once its forces are under 0.12 eV/Å and the next step promises under 0.03 eV, or once they are under 0.35 eV/Å and two steps have gained under 0.03 eV.", "check_against_measurements": {"summary": "This method failed its comparison with measurements on such contacts. Against published electron barriers of 28 contacts on ZnO and β-Ga₂O₃, it was 0.57 eV off (root mean square), and 0.28 eV too low on average. The difference between two contacts was 0.75 eV off, which is worse than the 0.25 eV of predicting none, as it makes barriers vary with the metal far more than measured ones do. Compounds and interface energies are unchecked. That comparison came before the search was made to favour stoichiometric faces, and a rerun of most of its cases was still worse than predicting none. The calculated gaps of ZnO and β-Ga₂O₃ are only 2.50 and 4.19 eV, against a measured 3.35 (as quoted in Allen's thesis, University of Canterbury, 2008) and 4.88 (as quoted by Mock et al., Physical Review B 96, 245205, 2017), so hole barriers are probably too low. So these values are this method's, and aren't known to be a real contact's.", "properties": {}}, "notes": ["on this polar face the barrier is rough, as the potential's slope in the semiconductor's middle is followed in a straight line to the face", "every interface is clean and at 0 K; the search lets the outer 3 to 4 Å of each crystal mix, which for a reactive metal can take up most or all of the contact, as that may be only 11 Å thick", "the search is short and can miss the lowest arrangement, and the barriers have no image lowering or band bending", "the k-mesh is shifted to leave out the zone's centre, so states at a band's very edge aren't sampled; a negative barrier means that the Fermi level lies in the band, and its size is rough", "VASP supplied the band edges' small steps from the k-mesh to the true extrema, and the spin–orbit shift", "in choosing the cells, any more or less O than a stoichiometric face has was priced at whichever end of the semiconductor's range of chemical potentials favours it least", "the search could add or remove outer atoms, so the element that meets the contact needn't be the one that usually ends this face"], "caution": "Some of these results are doubtful; see the notes after them.", "electron_barrier_eV": -1.16, "hole_barrier_eV": 3.65, "hse06_band_gap_eV": 2.5, "interface_energy_J_per_m2": -3.9, "interface_energy_with_no_reservoir_J_per_m2": -1.48, "values_are": "means over the cells", "cells_without_a_result": 0, "barrier_standard_error_eV": 0.27, "barrier_standard_error_is": "from the 0.27 eV by which such a contact's cells usually scatter", "chemical_potentials_against_the_elements_eV": {"Zn": -1.64, "O": -1.64, "La": -0.8, "Si": -0.8}, "cells": [{"contact_face": "(100)", "contact_strains_percent": [6.7, -6.8], "area_angstrom2": 72.7, "formula": "La27O81Si18Zn72", "electron_barrier_eV": -1.16, "hole_barrier_eV": 3.65, "interface_energy_J_per_m2": -3.9, "rough_electron_barrier_at_the_opposite_face_eV": 0.37, "depth_of_the_deepest_atom_whose_bonding_differs_from_the_bulks_angstrom": 5.5, "k_mesh": [4, 2, 1], "largest_force_eV_per_angstrom": 0.072, "relaxation_settled": true, "thickest_mixed_layer_angstrom": 4.7, "contact_atoms": 45, "contact_atoms_over_3.6_angstrom_from_the_semiconductors": 18, "structure_from_the_learned_potential": {"lattice_angstrom": [[6.478, 0.0, 0.0], [0.0, 11.219, 0.0], [-3.31, -1.499, 42.196]], "species": ["Si", "Si", "Si", "Si", "Si", "Si", "O", "O", "La", "La", "La", "La", "O", "O", "La", "O", "La", "O", "O", "O", "O", "Zn", "La", "Zn", "Zn", "Zn", "Zn", "Zn", "Zn", "Zn", "O", "O", "O", "O", "O", "O", "O", "O", "Zn", "Zn", "Zn", "Zn", "Zn", "Zn", "Zn", "Zn", "O", "O", "O", "O", "O", "O", "O", "O", "Zn", "Zn", "Zn", "Zn", "Zn", "Zn", "Zn", "Zn", "O", "O", "O", "O", "O", "O", "O", "O", "Zn", "Zn", "Zn", "Zn", "Zn", "Zn", "Zn", "Zn", "O", "O", "O", "O", "O", "O", "O", "O", "Zn", "Zn", "Zn", "Zn", "Zn", "Zn", "Zn", "Zn", "O", "O", "O", "O", "O", "O", "O", "O", "Zn", "Zn", "Zn", "Zn", "Zn", "Zn", "Zn", "Zn", "O", "O", "O", "O", "O", "O", "O", "O", "Zn", "Zn", "Zn", "Zn", "Zn", "Zn", "Zn", "Zn", "Zn", "Zn", "Zn", "Zn", "Zn", "Zn", "O", "O", "Zn", "O", "O", "O", "O", "O", "Zn", "O", "Zn", "Zn", "Zn", "O", "Zn", "Zn", "Zn", "O", "O", "O", "O", "Zn", "O", "O", "O", "Zn", "La", "La", "O", "La", "O", "O", "O", "O", "O", "O", "La", "La", "La", "La", "La", "O", "Si", "Si", "Si", "Si", "Si", "Si", "La", "La", "La", "La", "La", "La", "Si", "Si", "Si", "Si", "Si", "Si", "La", "La", "La", "La", "La", "La"], "cartesian_positions_angstrom": [[3.147, 7.337, -16.452], [3.403, 3.5, -16.444], [3.395, 11.163, -16.318], [2.016, 5.324, -15.881], [1.985, 9.346, -15.798], [1.998, 1.736, -15.652], [4.881, -0.054, -15.397], [6.251, 7.475, -14.776], [5.142, 5.367, -14.357], [4.683, 9.034, -14.165], [4.983, 1.594, -13.522], [1.607, 7.355, -13.153], [4.212, 3.645, -13.172], [3.878, 6.824, -13.134], [1.938, 3.65, -12.897], [0.538, 5.377, -12.956], [1.568, 11.126, -12.806], [5.801, 10.492, -12.664], [3.066, 9.443, -12.392], [0.435, 1.926, -12.218], [3.484, 1.031, -11.677], [4.62, 6.726, -11.35], [4.496, 10.29, -10.722], [0.082, 2.746, -10.306], [3.31, 2.496, -10.21], [0.147, 7.318, -10.102], [4.86, 4.622, -10.037], [1.744, 4.675, -9.957], [1.183, 9.816, -9.922], [2.7, 7.08, -9.885], [4.836, 10.298, -8.325], [0.025, 1.875, -8.385], [3.273, 1.845, -8.299], [6.469, 7.486, -8.118], [3.204, 7.49, -8.044], [4.868, 4.684, -8.043], [1.618, 10.259, -8.071], [1.655, 4.679, -7.989], [6.439, 0.058, -7.596], [4.902, 2.76, -7.565], [1.633, 2.736, -7.555], [4.848, 8.454, -7.537], [3.245, 0.021, -7.54], [0.007, 5.61, -7.449], [3.282, 5.606, -7.385], [1.586, 8.402, -7.38], [-0.017, 0.013, -5.62], [3.242, 11.227, -5.58], [1.623, 2.775, -5.582], [6.48, 5.61, -5.494], [4.867, 2.778, -5.591], [3.25, 5.61, -5.448], [1.608, 8.428, -5.454], [4.856, 8.438, -5.569], [4.86, 10.3, -4.906], [1.605, 10.324, -4.908], [6.48, 1.861, -4.904], [4.872, 4.636, -4.894], [3.247, 1.87, -4.904], [1.618, 4.644, -4.901], [6.448, 7.48, -4.884], [3.253, 7.496, -4.883], [4.858, 10.284, -2.929], [1.619, 10.284, -2.929], [6.478, 1.87, -2.929], [4.858, 4.675, -2.929], [3.239, 1.87, -2.929], [1.619, 4.675, -2.929], [6.478, 7.48, -2.929], [3.239, 7.48, -2.929], [0.0, 0.0, -2.296], [3.239, 11.219, -2.296], [1.619, 2.805, -2.296], [6.478, 5.61, -2.296], [4.858, 2.805, -2.296], [3.239, 5.61, -2.296], [1.619, 8.415, -2.296], [4.858, 8.415, -2.296], [0.0, 0.0, -0.316], [3.239, 11.219, -0.316], [1.619, 2.805, -0.316], [6.478, 5.61, -0.316], [4.858, 2.805, -0.316], [3.239, 5.61, -0.316], [1.619, 8.415, -0.316], [4.858, 8.415, -0.316], [4.858, 10.284, 0.316], [1.619, 10.284, 0.316], [6.478, 1.87, 0.316], [4.858, 4.675, 0.316], [3.239, 1.87, 0.316], [1.619, 4.675, 0.316], [6.478, 7.48, 0.316], [3.239, 7.48, 0.316], [4.858, 10.284, 2.296], [1.619, 10.284, 2.296], [6.478, 1.87, 2.296], [4.858, 4.675, 2.296], [3.239, 1.87, 2.296], [1.619, 4.675, 2.296], [6.478, 7.48, 2.296], [3.239, 7.48, 2.296], [0.0, 0.0, 2.929], [3.239, 11.219, 2.929], [1.619, 2.805, 2.929], [6.478, 5.61, 2.929], [4.858, 2.805, 2.929], [3.239, 5.61, 2.929], [1.619, 8.415, 2.929], [4.858, 8.415, 2.929], [0.04, 0.021, 4.938], [3.226, 11.187, 4.942], [1.58, 2.826, 4.926], [6.441, 5.617, 4.996], [4.806, 2.803, 4.927], [3.191, 5.556, 4.906], [1.7, 8.374, 4.908], [4.901, 8.478, 4.912], [4.901, 10.354, 5.577], [1.597, 10.224, 5.762], [6.455, 1.866, 5.761], [4.818, 4.673, 5.453], [3.172, 1.835, 5.305], [1.579, 4.667, 5.619], [6.518, 7.524, 5.297], [3.331, 7.441, 5.669], [3.164, 5.974, 7.725], [4.944, 2.676, 7.773], [2.799, 11.024, 7.841], [1.434, 8.862, 8.043], [1.204, 2.68, 7.833], [4.505, 8.302, 7.752], [4.703, 10.309, 7.62], [4.702, 4.674, 8.128], [6.43, 5.738, 8.27], [3.069, 1.81, 8.119], [1.538, 4.75, 7.668], [-0.179, 7.73, 8.439], [2.883, 7.716, 8.804], [6.233, 1.799, 9.044], [6.246, 11.162, 8.448], [1.393, 10.505, 9.308], [3.158, 1.71, 10.072], [4.605, 4.604, 10.163], [2.964, 7.742, 10.67], [6.306, 5.638, 10.385], [6.28, 7.673, 10.462], [1.42, 4.686, 10.802], [-0.127, 1.86, 10.986], [4.603, 2.911, 11.105], [3.099, 5.641, 11.046], [1.669, 2.808, 11.091], [6.45, 0.22, 12.054], [1.53, 10.478, 11.274], [4.703, 8.288, 11.53], [1.334, 8.414, 11.524], [3.307, 0.218, 11.488], [4.828, 10.254, 12.142], [4.235, 6.297, 12.999], [3.246, 2.187, 12.893], [6.389, 5.868, 13.634], [0.746, 8.133, 13.796], [5.31, 9.675, 14.072], [1.933, 10.07, 14.103], [3.912, 4.536, 14.631], [1.569, 2.384, 14.553], [4.894, 1.876, 14.579], [2.927, 7.382, 14.699], [6.263, 3.947, 14.945], [0.305, 0.326, 14.863], [3.577, 9.596, 15.617], [3.181, 5.849, 16.392], [3.319, 2.167, 16.307], [2.302, 0.201, 16.583], [-0.137, 5.863, 17.54], [-0.058, 9.432, 17.506], [-0.039, 2.203, 17.715], [4.898, 7.729, 18.116], [5.233, 0.199, 18.092], [4.99, 3.996, 18.218], [1.706, 4.009, 19.358], [1.723, 7.694, 19.311], [1.889, 0.14, 18.953], [4.986, 2.062, 20.558], [4.956, 5.872, 20.598], [5.04, 9.577, 20.552], [1.858, 2.052, 21.65], [1.831, 5.861, 21.771], [1.831, 9.585, 21.648], [3.199, 3.964, 22.357], [3.201, 7.735, 22.404], [3.231, 0.191, 22.306], [0.049, 3.94, 23.407], [-0.002, 7.751, 23.433], [-0.041, 0.196, 23.338], [3.313, 2.029, 24.701], [3.212, 5.86, 25.009], [3.059, 9.654, 24.892]]}, "structure_relaxed_in_r2scan": {"lattice_angstrom": [[6.478, 0.0, 0.0], [0.0, 11.219, 0.0], [-3.432, -1.537, 42.285]], "species": ["Si", "Si", "Si", "Si", "Si", "Si", "O", "O", "La", "La", "La", "La", "O", "O", "La", "O", "La", "O", "O", "O", "O", "Zn", "La", "Zn", "Zn", "Zn", "Zn", "Zn", "Zn", "Zn", "O", "O", "O", "O", "O", "O", "O", "O", "Zn", "Zn", "Zn", "Zn", "Zn", "Zn", "Zn", "Zn", "O", "O", "O", "O", "O", "O", "O", "O", "Zn", "Zn", "Zn", "Zn", "Zn", "Zn", "Zn", "Zn", "O", "O", "O", "O", "O", "O", "O", "O", "Zn", "Zn", "Zn", "Zn", "Zn", "Zn", "Zn", "Zn", "O", "O", "O", "O", "O", "O", "O", "O", "Zn", "Zn", "Zn", "Zn", "Zn", "Zn", "Zn", "Zn", "O", "O", "O", "O", "O", "O", "O", "O", "Zn", "Zn", "Zn", "Zn", "Zn", "Zn", "Zn", "Zn", "O", "O", "O", "O", "O", "O", "O", "O", "Zn", "Zn", "Zn", "Zn", "Zn", "Zn", "Zn", "Zn", "Zn", "Zn", "Zn", "Zn", "Zn", "Zn", "O", "O", "Zn", "O", "O", "O", "O", "O", "Zn", "O", "Zn", "Zn", "Zn", "O", "Zn", "Zn", "Zn", "O", "O", "O", "O", "Zn", "O", "O", "O", "Zn", "La", "La", "O", "La", "O", "O", "O", "O", "O", "O", "La", "La", "La", "La", "La", "O", "Si", "Si", "Si", "Si", "Si", "Si", "La", "La", "La", "La", "La", "La", "Si", "Si", "Si", "Si", "Si", "Si", "La", "La", "La", "La", "La", "La"], "cartesian_positions_angstrom": [[3.177, 7.366, -16.499], [3.506, 3.515, -16.461], [3.402, 11.209, -16.364], [2.079, 5.336, -15.926], [2.011, 9.386, -15.847], [2.035, 1.782, -15.627], [4.86, -0.002, -15.436], [6.289, 7.503, -14.792], [5.146, 5.401, -14.378], [4.685, 9.051, -14.185], [4.985, 1.625, -13.534], [1.612, 7.399, -13.164], [4.215, 3.673, -13.152], [3.891, 6.874, -13.129], [1.943, 3.679, -12.965], [0.557, 5.421, -12.95], [1.582, 11.176, -12.795], [5.818, 10.529, -12.725], [3.114, 9.514, -12.407], [0.418, 1.985, -12.153], [3.495, 1.071, -11.618], [4.701, 6.79, -11.364], [4.553, 10.317, -10.755], [-0.038, 2.79, -10.344], [3.375, 2.466, -10.189], [0.24, 7.337, -10.104], [4.693, 4.69, -10.04], [1.714, 4.645, -9.908], [1.209, 9.88, -9.908], [2.748, 6.981, -9.903], [4.83, 10.274, -8.309], [0.004, 1.869, -8.361], [3.261, 1.835, -8.269], [6.454, 7.466, -8.103], [3.195, 7.447, -8.024], [4.845, 4.678, -8.019], [1.614, 10.232, -8.027], [1.628, 4.656, -7.928], [6.434, 0.039, -7.613], [4.894, 2.762, -7.57], [1.612, 2.714, -7.559], [4.832, 8.43, -7.561], [3.248, -0.002, -7.547], [-0.017, 5.604, -7.457], [3.26, 5.586, -7.365], [1.582, 8.367, -7.393], [-0.022, 0.003, -5.611], [3.241, 11.217, -5.567], [1.618, 2.761, -5.568], [6.471, 5.604, -5.483], [4.863, 2.773, -5.578], [3.241, 5.599, -5.419], [1.601, 8.413, -5.448], [4.848, 8.43, -5.566], [4.858, 10.289, -4.917], [1.601, 10.312, -4.927], [6.474, 1.85, -4.914], [4.868, 4.631, -4.901], [3.245, 1.86, -4.915], [1.606, 4.634, -4.912], [6.441, 7.476, -4.894], [3.248, 7.492, -4.893], [4.858, 10.284, -2.929], [1.619, 10.284, -2.929], [6.478, 1.87, -2.929], [4.858, 4.675, -2.929], [3.239, 1.87, -2.929], [1.619, 4.675, -2.929], [6.478, 7.48, -2.929], [3.239, 7.48, -2.929], [0.0, 0.0, -2.296], [3.239, 11.219, -2.296], [1.619, 2.805, -2.296], [6.478, 5.61, -2.296], [4.858, 2.805, -2.296], [3.239, 5.61, -2.296], [1.619, 8.415, -2.296], [4.858, 8.415, -2.296], [0.0, 0.0, -0.316], [3.239, 11.219, -0.316], [1.619, 2.805, -0.316], [6.478, 5.61, -0.316], [4.858, 2.805, -0.316], [3.239, 5.61, -0.316], [1.619, 8.415, -0.316], [4.858, 8.415, -0.316], [4.858, 10.284, 0.316], [1.619, 10.284, 0.316], [6.478, 1.87, 0.316], [4.858, 4.675, 0.316], [3.239, 1.87, 0.316], [1.619, 4.675, 0.316], [6.478, 7.48, 0.316], [3.239, 7.48, 0.316], [4.858, 10.284, 2.296], [1.619, 10.284, 2.296], [6.478, 1.87, 2.296], [4.858, 4.675, 2.296], [3.239, 1.87, 2.296], [1.619, 4.675, 2.296], [6.478, 7.48, 2.296], [3.239, 7.48, 2.296], [0.0, 0.0, 2.929], [3.239, 11.219, 2.929], [1.619, 2.805, 2.929], [6.478, 5.61, 2.929], [4.858, 2.805, 2.929], [3.239, 5.61, 2.929], [1.619, 8.415, 2.929], [4.858, 8.415, 2.929], [0.044, 0.028, 4.947], [3.228, 11.189, 4.933], [1.586, 2.823, 4.916], [6.439, 5.621, 4.992], [4.804, 2.818, 4.909], [3.187, 5.554, 4.895], [1.709, 8.365, 4.906], [4.908, 8.488, 4.897], [4.899, 10.36, 5.602], [1.604, 10.222, 5.773], [6.448, 1.88, 5.738], [4.812, 4.679, 5.474], [3.182, 1.838, 5.325], [1.58, 4.661, 5.619], [6.516, 7.53, 5.315], [3.339, 7.436, 5.659], [3.189, 5.944, 7.755], [4.956, 2.654, 7.768], [2.816, 11.019, 7.889], [1.443, 8.844, 8.019], [1.251, 2.678, 7.882], [4.543, 8.268, 7.75], [4.708, 10.285, 7.656], [4.719, 4.657, 8.137], [6.462, 5.709, 8.3], [3.091, 1.801, 8.171], [1.558, 4.724, 7.659], [-0.156, 7.702, 8.436], [2.887, 7.688, 8.762], [6.274, 1.781, 8.993], [6.256, 11.128, 8.476], [1.407, 10.454, 9.288], [3.204, 1.714, 10.111], [4.639, 4.593, 10.184], [3.008, 7.745, 10.635], [6.357, 5.617, 10.362], [6.319, 7.665, 10.463], [1.471, 4.686, 10.828], [-0.106, 1.857, 10.966], [4.63, 2.883, 11.08], [3.142, 5.643, 11.02], [1.681, 2.805, 11.058], [6.453, 0.192, 11.959], [1.564, 10.455, 11.293], [4.732, 8.295, 11.469], [1.375, 8.393, 11.502], [3.318, 0.203, 11.467], [4.853, 10.245, 12.131], [4.213, 6.326, 13.034], [3.249, 2.165, 12.931], [6.36, 5.898, 13.616], [0.742, 8.165, 13.794], [5.315, 9.675, 14.043], [1.935, 10.115, 14.062], [3.898, 4.561, 14.588], [1.569, 2.375, 14.518], [4.872, 1.851, 14.581], [2.89, 7.402, 14.691], [6.246, 3.964, 14.958], [0.309, 0.328, 14.931], [3.569, 9.621, 15.627], [3.114, 5.862, 16.406], [3.298, 2.18, 16.35], [2.263, 0.188, 16.578], [-0.166, 5.866, 17.558], [-0.054, 9.404, 17.548], [-0.009, 2.242, 17.744], [4.823, 7.734, 18.086], [5.259, 0.22, 18.061], [4.946, 4.011, 18.229], [1.805, 4.035, 19.372], [1.825, 7.675, 19.347], [1.932, 0.128, 18.957], [5.001, 2.052, 20.562], [4.941, 5.917, 20.611], [5.067, 9.561, 20.551], [1.866, 2.048, 21.689], [1.808, 5.858, 21.839], [1.822, 9.6, 21.692], [3.226, 3.962, 22.408], [3.195, 7.755, 22.467], [3.264, 0.183, 22.34], [-0.009, 3.93, 23.467], [-0.03, 7.742, 23.498], [-0.097, 0.218, 23.369], [3.166, 2.013, 24.796], [3.098, 5.855, 25.096], [2.95, 9.678, 24.956]]}}], "notes_on_the_results": {"notes": ["in cell 1 one or more of the contact's atoms have at least four O neighbours, as in their oxide, which the mixed layer's thickness can miss; the barrier is that of this reacted interface", "in cell 1 the two interfaces together hold much more O than the semiconductor's formula gives, as the search could add and remove atoms; a real contact with less O to draw on could have another barrier", "at electron barriers under 0.37 eV the Fermi level is inside r²SCAN's own conduction band, whose electrons may hold the barrier up", "in its cell the two crystals have mixed, so the interface isn't abrupt: the barrier there is that of the mixed layer found, and not of the contact's own crystal and face, and the interface energy includes the heat of that reaction, as far as this thin cell and short search let it go", "the search could add or remove atoms at the chemical potentials given, as if from a reservoir, and the interface energy includes what that gained; had the two crystals been their only source, with pure elements left over, the same cells would give −1.48 J/m², or less if those elements reacted in turn"]}, "run_times": ["structure search with the learned potential PET-MAD (198 atoms): 773 s on 16 vCPUs (AMD EPYC).", "r²SCAN relaxation in our DFT code (198 atoms): 284 s on 16 vCPUs (AMD EPYC).", "r²SCAN single point in our DFT code (198 atoms): 2,501 s on 16 vCPUs (Intel Xeon)."]}